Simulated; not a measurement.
{"formula": "Fe5Ga", "space_group": "C2/m", "property": "electric field gradients and quadrupole couplings", "method": {"name": "r²SCAN", "program": "dft", "known_error": "In our tests on 74 crystals, none a known magnet or with a U, 83 quadrupole couplings lay typically 10% from the measured ones, but small ones can be far off, and in four salts with nearly degenerate d orbitals Fe's Mössbauer splittings were mostly 1.6 to 3 times too large."}, "notes": ["The gradients are for atoms at rest. Vzz is the tensor's principal value of largest size. A coupling is the size of eQVzz/h, for the isotope's tabulated quadrupole moment Q (Stone, IAEA, INDC(NDS)-0833, 2021). A site's number counts its element's sites in the structure's order.", "The gradients are those of the magnetic state, whose order, uneven filling of the orbitals or slight distortion can give a site a gradient or an asymmetry that the structure's symmetry forbids. Where it makes a site's atoms differ, the largest is given. An NQR line leaves out the hyperfine field of that order, which would split it.", "The remaining notes are on the crystal's structure and ground state.", "r²SCAN can give a metal moments that are too large, or that the real one lacks, and can choose the wrong order."], "caution": "Some of these results are doubtful; see the notes after them.", "structure": {"cell": {"a": 8.651, "b": 4.078, "c": 5.019, "beta": 125.85}, "sites": [["Fe", "2a", 0, 0, 0], ["Fe", "4i", 0.3284, 0, 0.1534], ["Fe", "4i", 0.3388, 0, 0.6638], ["Ga", "2c", 0, 0, 0.5]], "relaxed_in": "r²SCAN", "starting_structure": "a guess, made by putting other elements into another crystal's structure, and relaxing or resizing it with learned potentials"}, "values": {"sites": {"Fe1": {"Vzz_1e21_V_per_m2": 4.39, "asymmetry": 0.06}, "Fe2": {"Vzz_1e21_V_per_m2": -3.07, "asymmetry": 0.46}, "Fe3": {"Vzz_1e21_V_per_m2": 2.55, "asymmetry": 0.81}, "Ga": {"Vzz_1e21_V_per_m2": 0.33, "asymmetry": 0.86, "Vzz_axis": "at 86° to its shortest bond (to Fe)", "isotope": "69Ga", "quadrupole_coupling_size_MHz": 1.36, "highest_NQR_line_MHz": 0.756}}}, "ground_state": {"method": "r²SCAN", "program": "dft", "energy_above_hull_meV_per_atom": 0, "magnetic_order": "ferromagnetic"}, "notes_on_the_results": {"notes": ["At Ga, a coarser mesh of k-points changes the gradient by 9%.", "By Löwdin's projections, Ga's p orbital along the axis of Vzz holds 1.00 electrons, and the two across it 1.00 each on average. These counts move charge from anions to cations, so they compare only between sites with like neighbours, and to about 0.03 electron. In our tests an imbalance of under 0.2 electron followed the gradient poorly.", "At Fe1, Fe2 and Fe3, a coarser mesh of k-points may change the gradient by up to a quarter, or by 0.04 × 10²¹ V/m² where it is small.", "Where the asymmetry is near 1, Vzz's sign and axis say little."]}, "run_times": {"this_property": ["r²SCAN single point with electric field gradients, 2 runs (6 atoms, spin-polarised): 73 s (2,816 k-points) and 2.3 min (5,600 k-points) on 16 vCPUs (AMD EPYC).", "r²SCAN single point (6 atoms, 1,152 k-points, spin-polarised): 49 s on 16 vCPUs (AMD EPYC).", "Together these used 69 vCPU-minutes."]}}